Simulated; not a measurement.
{"defect": "a dangling bond on In, backed by two As and one O", "passivant": "H", "place": "0.5 Å into the InAs from interface 2, the lower cation-terminated (001) face of InAs under Al₂O₃", "stack": "Al₂O₃ on In-terminated InAs(001)", "series": ["one dangling bond's passivants (at H112, a dangling bond on In, backed by two As and one O) in a stack of Al₂O₃ on In-terminated InAs(001), by the passivant", "H on the dangling bonds in a stack of Al₂O₃ on In-terminated InAs(001)"], "model": "The clean cell has 256 atoms and is 12.2 × 12.2 Å in the plane. It repeats 16 Å of InAs and 13 Å of amorphous Al₂O₃, with no vacuum. The cell is a periodic stack of 16 Å of InAs(001), at its own r²SCAN lattice in the plane, and 13 Å of amorphous Al₂O₃, of about 3.2 g/cm³. The channel's two faces have 34 In–O and 2 In–H bonds. The film has just enough oxygen to close every shell. The learned potentials NEP89 and PET-MAD melted the film and cooled it over about 140 ps, with restraints that kept the faces' chosen bonds, the layers and a small dipole, and kept it from crystallising. It was chosen from several such quenches for a clean gap and a weak field in the channel, in r²SCAN. r²SCAN made and undid 24 defects in it, to let it settle, and relaxed its atoms and its period. A real interface has many local structures, and this is only one model.", "method": "Plane-wave PAW DFT in our DFT code, with waves that fade out about a cutoff of 510 eV and end at 561, the one k-point (¼, ¼, ¼) and 0.01 eV of Gaussian smearing. The meta-GGA r²SCAN and the screened hybrid HSE06 each relaxed all the atoms, at a fixed lattice. The learned potential PET-MAD, which knows no charge, relaxed 11 starts of the bare defect and 13 with the passivant, and proposed their forms. Rough neutral single points, and then the relaxed states' orbitals, suggested which charges could be stable with the Fermi level between about -1.6 and 2.5 eV on HSE06's scale below. No charge past ±4 was tried, nor past ±2 in a cell that differs from the clean one only by an O atom or an added H. r²SCAN relaxed the likeliest forms, and any that were built by rule, with the charge +1, 0 or −1 when bare and 0 with the passivant. In each charge that the passivated one held, it also relaxed any new form among the lowest two that another learned potential found from those forms and 32 or more distortions. HSE06 relaxed the lowest of them, and further starts. Each charge's lowest state was then solved again with a free spin and a search for lower electronic states. A charge counts only if it stays at the defect, and its periodic images are removed by this study's own solution of Komsa and Pasquarello's model for layered dielectrics. The single points are only of the charges that HSE06 holds. So small a cell can't show a shallow level. A layer's band edges are calculated apart, in the same functional on a k-mesh, and lined up by the potential at its inner atoms. They are the bulk material's, and lack a thin layer's confinement, though a monolayer's are those of the lone sheet. A crystal's have r²SCAN's shift from spin–orbit coupling, which nothing else has, and a glass's lie in the tails of its bands. No energy has vibrations or temperature.", "known_errors": "Against 10 measured activation energies of H₂'s reaction with dangling bonds and of the H's loss, with zero-point terms, HSE06 was 0.35 eV off on average (16% of their size). That missed our marks, but beat predicting no change between like cases. The others' mean misses were: HISS 0.36 eV (17%), r²SCAN 0.39 eV (18%). At the Si and Ge of a channel, its barriers counted from H₂ in the gas were on average 0.33 eV too low (21%), and its energies to free an H atom 0.48 eV too high (18%). Some of the measured barriers count from H₂ dissolved in the oxide, which could move that first error by 0.1 eV (6%) either way. Those are all in Si, SiGe, SiC or SiO₂, and no other material's, passivant's or step's energy was checked. r²SCAN's anharmonic X–H stretches were on average 2.6% from 12 measured ones, some of them on free surfaces. That failed our check, as it did no better between like cases than predicting no change. Against 10 measured levels of dangling bonds at Si and SiC under SiO₂, HSE06 was 0.58 eV off on average (28% of the gap). That failed our check, as it did no better between like cases than predicting no change. On Si its +1/0 levels were on average 0.31 eV too low (28%), and its 0/−1 levels 0.13 eV too high (12%). On SiC those of a C adatom over a second-layer C, which may not be the measured centre, were 2.01 eV too high (62%). Against 46 measured levels of main-group defects in bulk crystals, placed in the middle of such stacks' channels, HSE06 gave a value for 43, and was 0.13 eV off on average (7% of the gap). That missed our marks, but beat predicting no change between like cases. Against 24 measured levels of transition metals placed likewise, HSE06 was 0.18 eV off on average (13% of the gap). That passed our check. Against 9 measured levels in insulators, which are less surely assigned, HSE06 gave a value for 7, and was 0.54 eV off on average (8% of the insulator's calculated gap), mostly too low. That missed our marks, but beat predicting no change between like cases. Against 36 measured valence offsets at insulators, HSE06 was 0.73 eV off on average (36% of their size), mostly too low. That missed our marks, but beat predicting no change between like cases. HSE06's isotropic hyperfine couplings were a median of 22% from 9 measured ones. That missed our marks, but beat predicting no change between like cases. This stack's HSE06 barrier for holes from InAs into amorphous Al₂O₃, as a mean over its interfaces, is 0.59 eV (22%) under the median of 2 laboratories' measurements. This stack's HSE06 barrier for electrons from the valence edge of InAs into amorphous Al₂O₃, as a mean over its interfaces, is 0.10 eV (3%) under the median of 2 laboratories' measurements. A 4×4 k-mesh moved r²SCAN's formation energies of seven defects by up to 0.03 eV (about 1%) in a stack on Si that is 12 Å wide, and a Si vacancy's by 0.18 eV (about 5%) in one of 11 Å. The search for forms had one round unless the method says two, and it can miss a lower one, above all in a glass. After one round, a harder search put some charge over 0.1 eV lower in r²SCAN in 18 of 70 random defects, by 0.55 eV on average (19% of those formation energies) and up to 1.3. After two, a third round did so in 8 of 50 others, by 0.47 eV on average (23% of those formation energies) and up to 1.0. A state with fewer than two unpaired electrons had our DFT code's light search for lower electronic states, and its standard one lowered none of 180 such states. In 139 defects, VASP's r²SCAN levels on the same structures differed by 0.02 eV on average (0.8% of the first layer's HSE06 gap). In 73 cases drawn at random, a wider search from another seed found a passivated form over 0.1 eV lower in r²SCAN for 21, by up to 3.44 eV (74% of its binding energy). In 69 cases, VASP's r²SCAN binding energy on the same structures differed by 0.03 eV on average (0.5%).", "notes": ["The passivated site is the clean stack's own, which was built round this H.", "In each charge the search preferred forms in which the passivant stays as a cap on that atom. One with other bonds can be lower.", "The lone interstitial: In HSE06's charge +1 it brings the new bond As46–H257.", "Bare: In r²SCAN charge +1 lies 0.58 eV lower, by its relaxation alone, once the defect has moved to a site nearby, which isn't counted here.", "Bare: At a level outside the gap of InAs, one of the two charges would in time give its carrier to those bands. It stays at the defect here, since this thin cell's gap is wider or its own atoms hold it.", "With the passivant: No other charge was run, as no form had an orbital at the defect that could take one in that range. This cell can't show a shallow level.", "Bare: In a separate study, in a cell of twice the area, charge −1 didn't stay at the defect or gave no result, so it may be bound only by the small cell."], "conventions": "Edges, levels and orbitals count from each functional's own valence edge of InAs, where that layer comes nearest to the bare defect, though a lone interstitial inside that layer counts from the edge at its own place. A built-in field makes that edge vary with depth, which moves any energy that changes the charge. A binding energy is what it takes to remove the passivant, and a reaction energy is negative where passivation gives energy off. An energy at an edge or at mid-gap has the Fermi level there in InAs, and each defect in its lowest held charge. Atoms keep their numbers in the clean stack, added ones follow those, and z runs across the layers. Each near atom is at its periodic image nearest the defect, so a bond may cross the cell's edge. An IAO charge is an atom's charge in our DFT code's intrinsic atomic orbitals.", "band_edges_eV": {"HSE06": {"InAs": {"valence": 0.0, "conduction": 0.25}, "amorphous Al₂O₃": {"valence": -1.83, "conduction": 3.61}}, "HISS": {"InAs": {"valence": 0.0, "conduction": 0.55}, "amorphous Al₂O₃": {"valence": -2.34, "conduction": 4.17}}, "TASK": {"InAs": {"valence": 0.0, "conduction": 0.57}, "amorphous Al₂O₃": {"valence": -1.36, "conduction": 4.76}}, "r²SCAN": {"InAs": {"valence": 0.0, "conduction": -0.02}, "amorphous Al₂O₃": {"valence": -1.25, "conduction": 3.12}}}, "binding_energy_eV": {"against a free H atom": {"with both in charge 0": {"HSE06": 2.46, "HISS": 2.63, "r²SCAN": 2.45}, "at the valence edge": {"HSE06": 1.39, "HISS": 1.41, "r²SCAN": 1.66}, "at mid-gap": {"HSE06": 1.51, "HISS": 1.69, "r²SCAN": 1.66}, "at the conduction edge": {"HSE06": 1.63, "HISS": 1.96, "r²SCAN": 1.66}}, "against interstitial H, as found at one place 7.0 Å into the InAs": {"at the valence edge, where HSE06 gives that the charge +1": {"HSE06": -0.38, "r²SCAN": 0.0}, "at mid-gap, where HSE06 gives that the charge +1": {"HSE06": -0.14, "r²SCAN": 0.0}, "at the conduction edge, where HSE06 gives that the charge +1": {"HSE06": 0.11, "r²SCAN": 0.0}}}, "reaction_energy_at_mid-gap_eV": {"exchanging atoms with H₂ molecules": {"HSE06": 0.75, "HISS": 0.57, "r²SCAN": 0.68}}, "effect on the gap of InAs": {"bare, it has the charge +1 across the gap, as a fixed charge or an ionised donor; with the passivant, it is neutral across the gap": ["HSE06", "HISS"]}, "lowest_held_charges_as_the_Fermi_level_rises_through_that_gap": {"bare": {"HSE06": ["+1"], "HISS": ["+1"], "TASK": ["+1"], "r²SCAN": ["+1"]}, "passivated": {"HSE06": ["0"], "HISS": ["0"], "r²SCAN": ["0"]}}, "charge_transition_levels_eV": {"bare": {"+1/0": {"HSE06": 1.07, "HISS": 1.22, "TASK": 1.01, "r²SCAN": 0.8}, "0/−1": {"HSE06": 1.31, "HISS": 1.55, "TASK": 1.6}}, "passivated": "No deep level was found."}, "agreement_of_the_functionals": {"spread_of_the_binding_energy_at_mid-gap": "0.18 eV, or 12% of HSE06's binding energy", "all_give_the_reaction_with_the_elements_one_sign": true, "all_give_one_effect_on_the_gap": true}, "bare_at_mid-gap_in_HSE06": [{"charge": "+1", "net_spin_moment_mu_B": 0, "atoms": [{"atom": "In8", "bonds_angstrom": {"O103": 2.065, "As16": 2.546, "As13": 2.553}, "bond_angles_degrees": [95.5, 120.7, 126.4], "iao_charge": 0.71, "iao_charge_in_the_clean_stack": 0.56}], "largest_move_of_a_host_atom_angstrom": {"within 5 Å": 0.33, "beyond": 0.18}, "included_correction_for_periodic_images_eV": 0.07}], "passivated_in_HSE06": [{"charge": "0", "net_spin_moment_mu_B": 0, "atoms": [{"atom": "In8", "bonds_angstrom": {"H112": 1.701, "O103": 2.126, "As16": 2.603, "As13": 2.613}, "bond_angles_degrees": [89.3, 104.7, 106.3, 109.3, 120.0, 127.3], "iao_charge": 0.56, "iao_charge_in_the_clean_stack": 0.56}, {"atom": "H112", "bonds_angstrom": {"In8": 1.701}, "iao_charge": -0.14, "iao_charge_in_the_clean_stack": -0.14}], "distances_across_the_defect_angstrom": {"In8–H112": 1.7}, "largest_move_of_a_host_atom_angstrom": {"within 5 Å": 0.0, "beyond": 0.0}, "included_correction_for_periodic_images_eV": 0.0, "near_atoms_angstrom": {"H112": [0.17, -0.41, -0.72], "In8": [-0.17, 0.41, 0.72], "O103": [-0.97, 2.28, 0.1], "O202": [-0.25, 1.64, -2.34], "O138": [1.09, -2.57, -0.91], "As13": [-1.57, -1.14, 2.29], "O242": [2.42, 0.27, -1.78], "Al182": [1.92, -1.41, -1.97], "As16": [1.51, 1.68, 2.26], "O165": [-1.74, -0.83, -2.67], "Al248": [0.12, 3.11, -1.08], "Al160": [1.45, 1.45, -2.81], "Al122": [-1.68, 0.95, -3.07], "Al139": [-0.27, -3.65, -1.22], "O218": [1.08, -1.3, -3.49], "O109": [-1.45, -3.77, 0.01], "Al142": [-0.66, -1.82, -3.7], "In7": [-2.8, 3.04, 0.65], "O219": [-0.82, -3.44, -2.93]}}], "hydrogen's_vibrations_in_r²SCAN": {"charge": "0", "stretches_with_only_that_bond's_atoms_moving_per_cm": [{"bond": "In8–H112", "length_angstrom": 1.701, "with_H": {"harmonic": 1883, "anharmonic_fundamental": 1829}, "with_D": {"harmonic": 1338, "anharmonic_fundamental": 1310}}], "harmonic_modes_of_its_H_with_all_other_atoms_held_per_cm": [487, 620, 1878], "their_zero_point_energy_eV": {"H": 0.185, "D": 0.131}}, "run_times": ["r²SCAN relaxation in our DFT code, 8 runs (255 to 256 atoms): 126 to 682 s each on 16 vCPUs (AMD EPYC, Intel Xeon).", "search of the defect's forms with the learned potential PET-MAD, 4 runs (255 to 257 atoms): 183 to 306 s each on 16 vCPUs (AMD EPYC).", "r²SCAN single point with a search for lower states in our DFT code, 3 runs (255 to 256 atoms): 117 to 173 s each on 32 vCPUs (AMD EPYC, Intel Xeon).", "r²SCAN rough single points on the proposed forms in our DFT code, 7 runs (255 to 257 atoms): 121 to 367 s each on 16 vCPUs (AMD EPYC, AMD EPYC 9755, Intel Xeon).", "HSE06 relaxation in our DFT code, 7 runs (256 to 257 atoms): 19 to 38 s each on one H100.", "HSE06 single point with a search for lower states in our DFT code (256 atoms): 52 s on one H200.", "HSE06 relaxation in our DFT code, 3 runs (255 atoms): 383 to 928 s each on 32 vCPUs (AMD EPYC).", "HSE06 single point with a search for lower states in our DFT code, 3 runs (255 atoms): 1,191 to 3,770 s each on 32 vCPUs (Intel Xeon).", "HISS single point with a search for lower states in our DFT code, 3 runs (255 atoms): 1,547 to 1,790 s each on 32 vCPUs (AMD EPYC, AMD EPYC 9755).", "HISS single point with a search for lower states in our DFT code (256 atoms): 79 s on one H200.", "TASK single point with a search for lower states in our DFT code, 4 runs (255 to 256 atoms): 122 to 369 s each on 32 vCPUs (AMD EPYC, AMD EPYC 9755, Intel Xeon).", "r²SCAN relaxation in our DFT code, 27 runs (256 to 257 atoms): 12 to 32 s each on one H100.", "relaxations with a learned potential, and not DFT, 7 runs (256 to 257 atoms): 3 to 16 s each on one shared H100.", "r²SCAN single point with a search for lower states in our DFT code, 4 runs (256 to 257 atoms): 15 to 18 s each on one H100.", "HSE06 single point with a search for lower states in our DFT code, 4 runs (256 to 257 atoms): 49 to 71 s each on one H100.", "HISS single point with a search for lower states in our DFT code (256 atoms): 63 s on one H100.", "r²SCAN displacements of hydrogen in our DFT code (256 atoms): 860 s on 16 vCPUs (Intel Xeon 6975P-C)."]}